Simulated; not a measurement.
{"formula": "LaSb3O9", "space_group": "Cmcm", "property": "point defect", "of": {"defect": "Ni on Sb's site", "site": ["Sb", "8f", 0, 0.3783, 0.5917]}, "method": {"name": "HSE06 supercell at one k-point, with the atoms held where r²SCAN left them after a search in PBEsol, and corrected for its size", "program": "VASP 6.6.1, with our DFT code for the band gap and the permittivities, and pydefect 0.10.1 for the correction", "known_error": "Twelve levels of V to Ni in five semiconductors, none an oxide or halide, lay 0.2 eV too near the valence band on average and up to 0.75; it binds localised holes less deeply than our study in r²SCAN, by up to 2 eV in the widest gaps."}, "notes": ["VASP then ran HSE06 on seven of the defect's structures and on the perfect cell, with the atoms held. Those are the states that were stable in r²SCAN or might become so, with any other spin that lay lowest in PBEsol but that neither of the two could hold, and the hybrid hasn't tested any other charge. The valence-band top is the perfect cell's highest level, moved by r²SCAN's step from its k-point to the true top, and the gap of 3.5 eV is HSE06's by our DFT code. These values leave out spin–orbit coupling, which hardly changes the ground state's gap.", "Where Ni has a partly filled d or f shell, its levels are less sure, since its structures and spins come from semilocal functionals, and a hybrid too can misplace such a shell.", "Only the nearest neighbours are listed, so longer bonds may be left out.", "The remaining notes are on the crystal's structure and ground state.", "The gap in r²SCAN is typically 20 to 30% too narrow, by our tests."], "caution": "Some of these results are doubtful; see the notes after them.", "structure": {"cell": {"a": 6.556, "b": 8.894, "c": 11.816}, "sites": [["La", "4c", 0, 0.2552, 0.25], ["Sb", "4a", 0, 0, 0], ["Sb", "8f", 0, 0.3783, 0.5917], ["O", "4c", 0, 0.5607, 0.25], ["O", "8f", 0, 0.1638, 0.6151], ["O", "8f", 0, 0.3961, 0.074], ["O", "16h", 0.196, 0.112, 0.0984]], "relaxed_in": "r²SCAN", "starting_structure": "a measured one from the Crystallography Open Database"}, "values": {"host_band_gap_eV": 3.51, "stable_charges": null, "transition_levels": [{"charges": "0/-1", "above_valence_band_eV": 1.12, "below_conduction_band_eV": 2.39}, {"charges": "-1/-2", "above_valence_band_eV": 1.95, "below_conduction_band_eV": 1.56}, {"charges": "-2/-3", "above_valence_band_eV": 2.79, "below_conduction_band_eV": 0.72}]}, "ground_state": {"method": "r²SCAN", "program": "our DFT code", "energy_above_hull_meV_per_atom": 0, "magnetic_order": "none"}, "notes_on_the_results": {"notes": ["Charges from +3 to −3 were calculated, in a supercell of 104 atoms whose images lie 11.0 Å apart. There, at one mean-value k-point, away from Γ, VASP relaxed 31 defect structures with PBEsol, and then, with r²SCAN, the best at each charge that the defect held. A relaxation stops, often at its first step in the second functional, once it is predicted to gain under 4 meV more in the first or 8 meV in the second, and that gain is counted. One that runs out of steps may have up to 50 meV left. The size correction (after Kumagai and Oba) uses a static permittivity of 12.7 to 19.9 by axis. Of two sites it is on the one that is lowest at a charge of −3, by 0.61 eV in PBEsol. Its other charges were started only there, and on another site its levels may differ.", "A charge of +2 isn't counted, since in r²SCAN the last carrier at +2 lies on the host, and is repelled by the defect.", "As the Fermi level rises through the gap, the defect's charge seems to go from +2 to 0, then −1, then −2, then −3. (+2/0) isn't settled, and came out 0.67 eV above the valence-band top and 2.84 eV below the conduction-band bottom. It takes more than one electron at once (negative U), and there the charge +1 lies 0.37 eV higher. (0/−1) lies 1.12 eV above the valence-band top and 2.39 eV below the conduction-band bottom. (−1/−2) lies 1.95 eV above the valence-band top and 1.56 eV below the conduction-band bottom. (−2/−3) lies 2.79 eV above the valence-band top and 0.72 eV below the conduction-band bottom.", "Counting from the valence-band top, the study from r²SCAN's energies, in the same gap, has (+2/+1) at 0.55 eV; (+1/0) unsettled at 0.76 eV; (0/−1) at 1.21 eV; (−1/−2) at 2.56 eV; (−2/−3) at 3.28 eV. That study's energy at a charge of 0 isn't plain r²SCAN's, whose self-interaction tends to spread a carrier. The trapped hole's energy is taken from its orbital, as calculated in the same structure without that carrier. Not all of that study's levels are settled.", "At a charge of −3, with two unpaired electrons and 87% of the atoms' spin on one Ni, it has 6 O at 1.99 to 2.06 Å, where Sb had 6 O at 1.93 to 2.02 Å. At a charge of −2, with one unpaired electron and 78% of the atoms' spin on one Ni, it has 6 O at 1.87 to 2.04 Å, where Sb had 6 O at 1.93 to 2.02 Å. At a charge of −1, it has 6 O at 1.85 to 1.91 Å, where Sb had 6 O at 1.93 to 2.02 Å. At a charge of 0, with one unpaired electron and 83% of the atoms' spin on one O, it has 6 O at 1.82 to 1.92 Å, where Sb had 6 O at 1.93 to 2.02 Å. At a charge of +2, with one unpaired electron and 78% of the atoms' spin on two O, it has 6 O at 1.79 to 1.93 Å, where Sb had 6 O at 1.93 to 2.02 Å, and lies 0.3 Å off the site, and 2 O atoms have moved 0.8 Å off their sites, and two O have formed a bond of 1.39 Å.", "At a charge of +2, HSE06 leaves a force of 2.7 eV/Å, net of any in the perfect cell, on an atom, so that state might gain up to some tenths of an eV by relaxing. With self-interaction taken out, the study in r²SCAN traps a hole 1.21 eV from the valence-band top, at a charge of 0. Methods can differ by half an eV or more on such a carrier, even on one structure.", "HSE06 often makes so wide a gap too narrow, by a few tenths of an eV or, in the widest, by over 2 eV, so levels may lie further from one edge or both than is given, and one just inside the true gap may be missed.", "The remaining notes are on the crystal's structure and ground state.", "The crystal's relaxation began in space group P2_1/m with 26 atoms in the primitive cell, and ended within 0.03 Å of the higher symmetry of space group Cmcm."]}, "run_times": {"this_property": ["Our DFT code, r²SCAN single point (26 atoms, 24 k-points): 29 s on 4 vCPUs (Intel Xeon).", "Our DFT code, r²SCAN single point (26 atoms, 120 k-points): 14 s on 16 vCPUs (AMD EPYC).", "Our DFT code, HSE06 single point (26 atoms, 24 k-points): 1.8 min on 16 vCPUs (AMD EPYC).", "Our DFT code, r²SCAN single point with band energies (26 atoms, 72 k-points, bands at 4 k-points): 9 s on 16 vCPUs (AMD EPYC).", "Our DFT code, r²SCAN DFPT Γ-point phonons, permittivity and Born charges with their ground state (26 atoms, 48 k-points, further k-points of its own for the field's response): 2.1 min on 16 vCPUs (AMD EPYC).", "pydefect, finite-size charge corrections, 52 runs: 2 to 5 s each on 4 vCPUs, summing to 2.3 min.", "Its runs, timed or not, include those on the perfect crystal, and the semilocal search for the defect's structures."]}}